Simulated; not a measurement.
{"formula": "C2H6KO10P2V2", "space_group": "P-1", "property": "Bader charges", "method": {"name": "r²SCAN+U+rVV10 (U = 1 eV on V), with Bader's analysis of the density", "program": "our DFT code", "known_error": "In our tests on over 100 crystals, our DFT code's and VASP's mean charges of an element differed by 0.01 e in the median, and by about 0.3 e at most, in perchlorates, where our DFT code's match a calculation with all the electrons."}, "notes": ["Sites are numbered by element in the order of the structure's list, and are given only where an element's atoms differ by 0.05 e or more.", "A Bader charge is not an oxidation state: in a salt it's usually smaller, and in an alloy it also counts how the atoms share the space.", "Our own script averages the atoms' charges, and gives any maximum of the density on a bond between two like atoms of a non-metal or metalloid to those atoms.", "The remaining notes are on the crystal's structure and ground state.", "r²SCAN+U+rVV10 can choose the wrong magnetic order, or give one to a crystal that really has none.", "A U can give moments to a compound with one d electron that really has none, as it does the metal SrVO₃, and VO₂, whose ions really pair."], "caution": "The crystal's structure or ground state is in some doubt; see the notes after the results.", "values": {"mean_charges_e": {"K": 0.9, "V": 2.26, "H": 0.26, "C": -0.69, "P": 3.68, "O": -1.29}, "charges_of_unlike_sites_e": {"V1": 2.32, "V2": 2.2, "H1": 0.05, "H2": 0.06, "H3": 0.08, "H4": 0.07, "H5": 0.65, "H6": 0.65, "O1": -0.99, "O2": -1.51, "O3": -1.45, "O4": -0.86, "O5": -1.51, "O6": -1.5, "O7": -1.47, "O8": -1.5, "O9": -0.9, "O10": -1.26}, "mean_basin_volumes_Å3": {"K": 20.5, "V": 7.2, "H": 5.0, "C": 10.4, "P": 3.4, "O": 15.9}}, "structure": {"cell": {"a": 7.287, "b": 7.936, "c": 9.932, "alpha": 73.68, "beta": 69.79, "gamma": 79.89}, "sites": [["K", "2i", 0.1742, 0.1834, 0.3634], ["V", "2i", 0.1966, 0.7325, 0.2491], ["V", "2i", 0.2468, 0.9853, 0.7315], ["H", "2i", 0.1345, 0.5201, 0.8389], ["H", "2i", 0.2171, 0.4497, 0.9939], ["H", "2i", 0.2765, 0.4951, 0.5739], ["H", "2i", 0.4434, 0.5264, 0.6576], ["H", "2i", 0.4326, 0.1635, 0.9144], ["H", "2i", 0.4538, 0.824, 0.9709], ["C", "2i", 0.0923, 0.4522, 0.956], ["C", "2i", 0.4165, 0.5465, 0.5522], ["P", "2i", 0.0454, 0.2323, 0.9704], ["P", "2i", 0.3976, 0.7797, 0.4769], ["O", "2i", 0.0191, 0.177, 0.6641], ["O", "2i", 0.0009, 0.8681, 0.8678], ["O", "2i", 0.1386, 0.7445, 0.0767], ["O", "2i", 0.204, 0.5251, 0.3251], ["O", "2i", 0.2226, 0.147, 0.8678], ["O", "2i", 0.2263, 0.8647, 0.5856], ["O", "2i", 0.3491, 0.8195, 0.3311], ["O", "2i", 0.4045, 0.1542, 0.5559], ["O", "2i", 0.4177, 0.8552, 0.7858], ["O", "2i", 0.4569, 0.7946, 0.0726]], "relaxed_in": "r²SCAN+U+rVV10 (U = 1 eV on V)", "starting_structure": "a measured one from the Crystallography Open Database"}, "ground_state": {"method": "r²SCAN+U+rVV10", "program": "our DFT code", "energy_above_hull_meV_per_atom": 135, "magnetic_order": "ferromagnetic", "kind_of_order_is_decided_in_this_method": false}, "notes_on_the_results": {"notes": ["The basins leave out 2% of the cell, where the density is under 0.001 electrons per bohr³.", "The remaining notes are on the crystal's structure and ground state.", "The magnetic order is undecided, since the lowest states are too close to rank with confidence.", "The gap depends on the order: in r²SCAN+U+rVV10 and on the same k-points, another state, with opposed spins and no net moment, has a gap that is 0.12 eV wider."]}, "run_times": {"this_property": ["Our DFT code, r²SCAN+U+rVV10 single point with Bader charges (46 atoms, 80 k-points, spin-polarised): 1.9 min on 16 vCPUs (AMD EPYC)."]}}